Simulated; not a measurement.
{"step": "TiHF* → TiH* + F*", "face": "TiN(100)", "about": "Part of a network of reactions for the thermal atomic layer deposition of TiN on itself. The slab was cut from the crystal at rev-vdW-DF2's lattice (a = 4.230 Å), and is 6.4 Å thick, with its lowest 50% of atoms held and N and Ti outermost. In rev-vdW-DF2 it had the lowest surface energy of 6 endings with the film's own formula, of 6 low-index faces that aren't polar, each in its smallest cell. In rev-vdW-DF2's tests of this slab with Cl, CO and an adatom, a finer k-mesh than the energies' moved an energy of adsorption by up to 0.03 eV (1.4%), a wider cell (where the site was the same) by 0.010 eV (0.5%), and more held layers by 0.12 eV (6.2%), where the percentages are of those energies' mean size. Its low work function can bring the program's warning of density in the vacuum, but 7.5 Å more vacuum moved the energies of NH₃, NH₂ and Br by under 0.001 eV (0.1% of their binding). Vibrations are taken on a rigid slab, so by the reduced mass the stretch of a bond to one of its N, other than H's, can be a quarter or more too low.", "method": "Plane-wave PAW DFT in our DFT code. rev-vdW-DF2 made the structures and vibrations, from starts that learned potentials proposed, and r²SCAN+rVV10, optB88-vdW and RPBE are single points on those structures. optB88-vdW is close kin to rev-vdW-DF2, so their agreement shows little, and RPBE has no dispersion, so it binds large fragments too weakly. A star marks what is adsorbed. Each fragment is alone in its cell on a clean face, where a film that grows is crowded and rough. Energies are electronic, with no zero-point energy unless they say so. The slab is Ti48N48, with its lowest 48 atoms held, in a cell of 1.07 nm² by 22.5 Å, with a dipole correction. Its k-mesh is 2×2 shifted for structures and 3×3 for energies, which are extrapolated from a Gaussian smearing of 0.2 eV. Each energy had a search for lower electronic states. rev-vdW-DF2's also tested for a magnet, and the other methods have spin only where it found one. Wavenumbers are with the slab held still, so by the reduced mass the stretch of a bond to one of its atoms is too low, by up to about half where that atom is much the lighter. Reactants and products are each at their lowest found, and apart, from runs that aren't among those timed here. Atoms count as bonded within 1.22 times the sum of their covalent radii plus 0.1 Å, and hollows of different stacking aren't told apart.", "search": "The learned potential PET-MAD began 18 scans and 40 guesses with the bonds half made, and refined the lowest, which it also tried at 24 other places. Another learned potential climbed from 32 copies of the lowest tops. DFT tried 2 of the lowest paths, and a lower one may exist. Moves between sites and conformers are taken to be faster than the step. One calculator jumped between all these structures, which is the likely cause of any warning on its trajectory's energy.", "known_errors": ["Against 15 barriers of small molecules on Ru, Rh, Ir and NiAl, derived from measurements (three are those of functionals that match molecular beams, one of them RPBE), the mean absolute error was 0.41 eV (46% of the mean size) in rev-vdW-DF2, 0.50 (55%) in r²SCAN+rVV10, 0.35 (39%) in optB88-vdW and 0.16 (18%) in RPBE. On average rev-vdW-DF2 put the 7 from the gas 0.56 eV (77%) too low, the 5 splittings on the surface 0.29 eV (31%) too low and the 3 recombinations 0.28 eV (22%) too high. In rev-vdW-DF2, 29 differences between them of over 0.2 eV (0.87 on average) were 58% off, and 86% had the right sign. So rev-vdW-DF2 missed our pass mark (0.2 eV and 25%, with differences under 50% off and 85% right in sign). RPBE met it. Trends between faces are barely tested. No measured case had a halogen, a precursor or a large ligand, or was on Mo or a silicide.", "In all 26 whole reactions that were checked against tabulated enthalpies (of metal halides, carbonyls and RuO₄), all four methods put the way from the gaseous precursor to the film too far uphill, by a mean 1.6 to 1.9 eV a molecule (47% to 57% of the mean size). Their spread doesn't show this error, and how it's shared among the steps is unknown.", "A random 162 steps were searched again on PET-MAD alone, about three times as hard and from another seed. In rev-vdW-DF2 its top was over 0.1 eV lower (about 14% of a typical barrier) in 24, and that much higher in 11. Only 10 of the lower ones were converged saddles that lead to the products, and those were at most 0.5 eV lower.", "As a test of the program alone, VASP made r²SCAN+rVV10 single points on the same structures for 1099 steps of smaller fragments without spin. Its barriers differed from our DFT code's by a mean 0.004 eV (0.6% of their mean size), and by at most 0.03."], "outcome": "The top is a saddle that was converged on DFT's forces, with a negative curvature along its mode. DFT relaxations from its two sides gave the structures before and after it. Those could stop at 0.05 eV/Å, so either may be a shelf and no true minimum.", "top_above_the_reactants_eV": {"rev-vdW-DF2": 1.66, "r²SCAN+rVV10": 1.63, "optB88-vdW": 1.65, "RPBE": 1.57, "range": "0.09 eV, 6% of their mean size (0.03 eV without RPBE)"}, "reaction_energy_eV": {"rev-vdW-DF2": 1.48, "r²SCAN+rVV10": 1.39, "optB88-vdW": 1.46, "RPBE": 1.35, "range": "0.13 eV, 9% of their mean size (0.09 eV without RPBE)", "signs": "agree"}, "rates": {"about": "By transition-state theory, at kT/h over the highest in free energy of the top and the two sides, with no tunnelling, diffusion or count of equivalent paths. Where two fragments meet, a constant is per site, and is to be multiplied by both coverages. The adsorbate's atoms vibrate harmonically on a rigid slab, with imaginary modes and those under 50 cm⁻¹ raised to that, which understates the entropy of what is loosely bound.", "°C": [200, 300, 400], "forward": {"rev-vdW-DF2_zero_point_change_to_the_top_eV": -0.01, "rev-vdW-DF2_prefactor_over_the_top_at_300_°C_per_s": "3.8e+12", "log10_rate_constant_per_s": {"rev-vdW-DF2": [-5.0, -2.0, 0.2], "r²SCAN+rVV10": [-4.7, -1.7, 0.4], "optB88-vdW": [-4.9, -1.8, 0.3], "RPBE": [-4.0, -1.1, 0.9], "range": [1.0, 0.9, 0.7], "range_without_RPBE": [0.3, 0.3, 0.2]}}, "backward": {"rev-vdW-DF2_zero_point_change_to_the_top_eV": 0.0, "rev-vdW-DF2_prefactor_over_the_top_at_300_°C_per_s": "1.9e+12", "log10_rate_constant_per_s": {"rev-vdW-DF2": [10.4, 10.7, 10.9], "r²SCAN+rVV10": [9.6, 10.1, 10.4], "optB88-vdW": [10.2, 10.6, 10.8], "RPBE": [9.9, 10.3, 10.6], "range": [0.8, 0.6, 0.5], "range_without_RPBE": [0.8, 0.6, 0.5]}}}, "in_rev-vdW-DF2": {"apart": {"TiHF*": "Ti to 1 N and 4 Ti; F to 1 Ti; H to 1 Ti", "TiH*": "Ti to 1 N and 4 Ti; H to 1 Ti", "F*": "F to 1 Ti"}, "along_the_path": {"before": {"eV_against_the_top_on_the_structures_mesh": -1.69, "parting_Ti1–F2_Å": 1.91, "bonded": "Ti to 1 N and 4 Ti; F to 1 Ti; H to 1 Ti"}, "top": {"eV_against_the_top_on_the_structures_mesh": 0.0, "parting_Ti1–F2_Å": 3.86, "bonded": "Ti to 1 N and 2 Ti; F to 1 Ti; H to 1 Ti"}, "after": {"eV_against_the_top_on_the_structures_mesh": -0.15, "parting_Ti1–F2_Å": 4.51, "bonded": "Ti to 1 N and 4 Ti; F to 1 Ti; H to 1 Ti"}}, "at_the_top": {"bonds_to_the_slab_Å": {"Ti1–N(s)": [1.9], "Ti1–Ti(s)": [2.55, 2.58], "F2–Ti(s)": [1.84], "H3–Ti(s)": [1.94]}, "own_bonds_Å": {"Ti1–H3": 1.81}, "bader_charge_e": -0.23, "bader_charges_e": {"Ti1": 1.02, "F2": -0.7, "H3": -0.56}, "work_function_eV": {"clean": 3.17, "with_it": 3.56}, "d_band_centre_of_the_bonded_atoms_when_clean_eV": 0.79, "moment_of_the_cell_μB": 0.91, "largest_move_of_a_slab_atom_Å": 0.31, "wavenumbers_cm-1": "31i 140 144 152 286 493 520 1018 1379", "structure_Å": "Ti1 0.00 0.00 1.75; F2 2.14 -3.20 2.00; H3 1.48 1.04 1.87; Ti(s) 1.43 1.06 -0.08; Ti(s) -0.39 -1.70 -0.16; N(s) -0.73 0.51 0.07; Ti(s) 2.16 -3.20 0.16"}}, "run_times": ["a search for a fragment's poses with the learned potential PET-MAD (99 atoms): 98 s on 16 vCPUs (Intel Xeon).", "a search for a step's saddles with the learned potential PET-MAD (99 atoms): 774 s on 16 vCPUs (Intel Xeon).", "rev-vdW-DF2 search for a saddle and its ends in our DFT code, with the learned potential PET-MAD choosing the steps (99 atoms): 2,135 s on 16 vCPUs (Intel Xeon).", "rev-vdW-DF2 relaxation of a slab in our DFT code (96 atoms): 72 s on 16 vCPUs (Intel Xeon).", "rev-vdW-DF2 single point on a slab in our DFT code, with a search for lower electronic states, 3 runs (96 to 99 atoms): 50 to 516 s each on 16 vCPUs (AMD EPYC, Intel Xeon).", "r²SCAN+rVV10 single point on a slab in our DFT code, with a search for lower electronic states, 2 runs (96 to 99 atoms): 131 to 971 s each on 16 vCPUs (AMD EPYC, Intel Xeon).", "optB88-vdW single point on a slab in our DFT code, with a search for lower electronic states, 2 runs (96 to 99 atoms): 105 to 648 s each on 16 vCPUs (Intel Xeon).", "RPBE single point on a slab in our DFT code, with a search for lower electronic states, 2 runs (96 to 99 atoms): 47 to 273 s each on 16 vCPUs (AMD EPYC, Intel Xeon).", "searches for saddles and their ends with a learned potential, and not DFT (99 atoms): 18 s on one shared H100.", "rev-vdW-DF2 force constants of an adsorbate by finite differences in our DFT code (99 atoms): 891 s on 16 vCPUs (Intel Xeon)."]}